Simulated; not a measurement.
{"formula": "BaRuIrO6", "space_group": "P312", "property": "shifts of the vibrations at Γ with pressure", "method": {"name": "harmonic modes at Γ, from force constants by displacements in r²SCAN, in cells with 2% less and more volume, with the shape and atoms relaxed, in the same magnetic order", "program": "The DFT code, with our own scripts for the modes and their slopes", "known_error": "We haven't tested a magnet's slopes against measurement, but in 14 insulators without moments, half of 62 measured slopes, all under 10 cm⁻¹ per GPa, were met within 0.4."}, "notes": ["A Grüneisen parameter is −d ln ν/d ln V, and a slope is that times the frequency over the bulk modulus, both at zero pressure and 0 K.", "In our tests, two codes' Grüneisen parameters differed by up to 0.15 for lines above 170 cm⁻¹, and mostly by up to 0.4 for those from 90 to 150, and none under 90 was compared. For a line near 90 cm⁻¹ that pressure softens fast, they were −5.9 and −4.4.", "Polar modes are taken at their transverse frequencies.", "The values leave out spin–orbit coupling.", "The remaining notes are on the crystal's structure and ground state.", "The ground state's two gaps alone don't show whether spin–orbit coupling has inverted the bands.", "With spin–orbit coupling a gap in r²SCAN is usually too narrow, unless the bands are inverted, so it needn't be nearer the real one than the gap without.", "The magnetic orders were compared without spin–orbit coupling, which is strong on Ru and Ir, and can change which is lowest.", "r²SCAN can choose the wrong magnetic order, or give one to a crystal that really has none."], "caution": "The crystal's structure or ground state is in some doubt; see the notes after the results.", "values": {"highest_mode_slope_cm-1_per_GPa": 4.7, "highest_mode_gruneisen_parameter": 0.61, "least_gruneisen_parameter_of_modes_from_50_cm-1": -0.17, "modes": [{"frequency_cm-1": 88, "symmetry": "E", "allowed_in": "Raman and infrared", "gruneisen_parameter": 3.5, "slope_cm-1_per_GPa": 3.6, "kinetic_energy_and_motion": "Ba 74%"}, {"frequency_cm-1": 97, "symmetry": "A2", "allowed_in": "infrared", "gruneisen_parameter": 0.2, "slope_cm-1_per_GPa": 0.2, "kinetic_energy_and_motion": "Ba 65%, O 21%"}, {"frequency_cm-1": 189, "symmetry": "A2", "allowed_in": "infrared", "gruneisen_parameter": 0.1, "slope_cm-1_per_GPa": 0.2, "kinetic_energy_and_motion": "Ru 58%, Ir 33%"}, {"frequency_cm-1": 216, "symmetry": "E", "allowed_in": "Raman and infrared", "gruneisen_parameter": -0.17, "slope_cm-1_per_GPa": -0.4, "kinetic_energy_and_motion": "O 87%"}, {"frequency_cm-1": 225, "symmetry": "A2", "allowed_in": "infrared", "gruneisen_parameter": 0.68, "slope_cm-1_per_GPa": 1.8, "kinetic_energy_and_motion": "O 82%"}, {"frequency_cm-1": 301, "symmetry": "E", "allowed_in": "Raman and infrared", "gruneisen_parameter": -0.15, "slope_cm-1_per_GPa": -0.5, "kinetic_energy_and_motion": "O 90%"}, {"frequency_cm-1": 307, "symmetry": "A1", "allowed_in": "Raman", "gruneisen_parameter": 0.05, "slope_cm-1_per_GPa": 0.2, "kinetic_energy_and_motion": "O 100%"}, {"frequency_cm-1": 313, "symmetry": "E", "allowed_in": "Raman and infrared", "gruneisen_parameter": 0.51, "slope_cm-1_per_GPa": 1.9, "kinetic_energy_and_motion": "Ru 49%, Ir 29%, O 22%"}, {"frequency_cm-1": 478, "symmetry": "E", "allowed_in": "Raman and infrared", "gruneisen_parameter": 0.96, "slope_cm-1_per_GPa": 5.4, "kinetic_energy_and_motion": "O 90%"}, {"frequency_cm-1": 508, "symmetry": "E", "allowed_in": "Raman and infrared", "gruneisen_parameter": 0.86, "slope_cm-1_per_GPa": 5.1, "kinetic_energy_and_motion": "O 99%; stretches Ru–O and Ir–O"}, {"frequency_cm-1": 512, "symmetry": "A2", "allowed_in": "infrared", "gruneisen_parameter": 0.89, "slope_cm-1_per_GPa": 5.3, "kinetic_energy_and_motion": "O 88%; stretches Ru–O"}, {"frequency_cm-1": 544, "symmetry": "E", "allowed_in": "Raman and infrared", "gruneisen_parameter": 0.84, "slope_cm-1_per_GPa": 5.3, "kinetic_energy_and_motion": "O 92%; stretches Ru–O and Ir–O"}, {"frequency_cm-1": 548, "symmetry": "A2", "allowed_in": "infrared", "gruneisen_parameter": 0.59, "slope_cm-1_per_GPa": 3.8, "kinetic_energy_and_motion": "O 83%; stretches Ir–O"}, {"frequency_cm-1": 578, "symmetry": "E", "allowed_in": "Raman and infrared", "gruneisen_parameter": 0.73, "slope_cm-1_per_GPa": 4.9, "kinetic_energy_and_motion": "O 95%; stretches Ir–O"}, {"frequency_cm-1": 628, "symmetry": "A1", "allowed_in": "Raman", "gruneisen_parameter": 0.55, "slope_cm-1_per_GPa": 4.0, "kinetic_energy_and_motion": "O 100%; stretches Ru–O and Ir–O"}, {"frequency_cm-1": 664, "symmetry": "A1", "allowed_in": "Raman", "gruneisen_parameter": 0.61, "slope_cm-1_per_GPa": 4.7, "kinetic_energy_and_motion": "O 100%"}], "bulk_modulus_GPa": 85, "percent_change_of_axes_for_1_percent_of_volume": {"a": 0.14, "c": 0.73}}, "structure": {"cell": {"a": 5.289, "c": 5.586}, "sites": [["Ba", "1a", 0, 0, 0], ["Ru", "1d", "1/3", "2/3", 0.5], ["Ir", "1f", "2/3", "1/3", 0.5], ["O", "6l", 0.0018, 0.3897, 0.6896]], "relaxed_in": "r²SCAN", "starting_structure": "a calculated one from the Alexandria database"}, "ground_state": {"method": "r²SCAN", "program": "dft", "energy_above_hull_meV_per_atom": 14, "magnetic_order": "antiferromagnetic"}, "notes_on_the_results": {"notes": ["A separate calculation of its harmonic spectrum, by frozen waves, found no imaginary mode at its own wavevectors.", "The remaining notes are on the crystal's structure and ground state.", "Without a U, the gap in r²SCAN of a compound with moments on an open d shell can be several times too narrow."]}, "run_times": {"this_property": ["r²SCAN relaxation in a fixed cell, 5 runs (18 atoms, 196 k-points, spin-polarised): from 26 s (2 steps) to 43 s (4 steps) on 16 vCPUs (AMD EPYC), summing to 2.6 min.", "r²SCAN finite-difference Γ-point phonons with their ground state, 3 runs (18 atoms, 196 k-points, spin-polarised): 4.3 to 10 min each on 16 vCPUs, summing to 22 min.", "Together these used 6.6 vCPU-hours."]}}